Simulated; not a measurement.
{"formula": "TiO2", "space_group": "Pbca", "property": "point defect", "of": {"defect": "interstitial Li"}, "method": {"name": "HSE06 supercell at one k-point, with the atoms held where r²SCAN left them after a search in PBEsol, and corrected for its size", "program": "VASP 6.6.1, with our DFT code for the band gap and the permittivities, and pydefect 0.10.1 for the correction", "known_error": "This sort of defect wasn't checked systematically, but donors' levels deeper than 0.1 eV were 0.3 eV from measured ones on average, and anion vacancies' 0.5 eV."}, "notes": ["Charges from +1 to −1 were calculated, in a supercell of 96 atoms whose images lie 10.7 Å apart. There, at one mean-value k-point, away from Γ, VASP relaxed eight defect structures with PBEsol, and then, with r²SCAN, the best at each charge that the defect held. A relaxation stops, often at its first step in the second functional, once it is predicted to gain under 4 meV more in the first or 8 meV in the second, and that gain is counted. One that runs out of steps may have up to 50 meV left. The size correction (after Kumagai and Oba) uses a static permittivity of 51 to 78 by axis.", "Only its likeliest places were calculated, so a lower one may have been missed. Only the nearest neighbours are listed, so longer bonds may be left out.", "In such a compound of Ti, HSE06's gap may be too wide as well as too narrow, and the levels' depths err with it.", "The remaining notes are on the crystal's structure and ground state.", "The gap in r²SCAN is typically 20 to 30% too narrow, by our tests."], "caution": "Some of these results are doubtful; see the notes after them.", "structure": {"cell": {"a": 5.135, "b": 9.189, "c": 5.454}, "sites": [["Ti", "8c", 0.1382, 0.129, 0.0944], ["O", "8c", 0.0353, 0.7302, 0.11], ["O", "8c", 0.1829, 0.5103, 0.3511]], "relaxed_in": "r²SCAN", "starting_structure": "a measured one from the Crystallography Open Database"}, "values": {"host_band_gap_eV": 3.87, "stable_charges": [1, 0], "further_charges_may_be_stable": true, "transition_levels": [{"charges": "+1/0", "above_valence_band_eV": 3.72, "below_conduction_band_eV": 0.15}]}, "ground_state": {"method": "r²SCAN", "program": "our DFT code", "energy_above_hull_meV_per_atom": 0, "magnetic_order": "none"}, "notes_on_the_results": {"notes": ["VASP then ran HSE06 on two of the defect's structures and on the perfect cell, with the atoms held. Those are the states that were stable in r²SCAN or might become so, and the hybrid hasn't tested any other charge. The valence-band top is the perfect cell's highest level, moved by r²SCAN's step from its k-point to the true top, and the gap of 3.9 eV is HSE06's by our DFT code.", "As the Fermi level rises through the gap, the defect's charge goes from +1 to 0. (+1/0) lies 3.72 eV above the valence-band top and 0.15 eV below the conduction-band bottom. No negative state was found to be stable in the gap (but no starting structure put a second electron into the first one's distortion).", "Counting from the valence-band top, the study from r²SCAN's energies, in the same gap, has (+1/0) at 3.74 eV. That study's energy at a charge of 0 isn't plain r²SCAN's, whose self-interaction tends to spread a carrier. The trapped electron's energy is taken from its orbital, as calculated in the same structure without that carrier. Not all of that study's levels are settled.", "At a charge of +1, it has 5 O at 1.80 to 2.13 Å. At a charge of 0, with one unpaired electron and 59% of the atoms' spin on one Ti, it has 5 O at 1.82 to 2.14 Å.", "Another form of this crystal is 5 meV per atom lower, so this one may be unstable to a distortion that this supercell can't hold."]}, "run_times": {"this_property": ["Our DFT code, r²SCAN single point (24 atoms, 36 k-points): 10 s on 4 vCPUs (AMD EPYC).", "Our DFT code, HSE06 single point with band energies (24 atoms, 54 k-points, bands at 1 k-point): 77 s on 16 vCPUs (AMD EPYC).", "Our DFT code, r²SCAN single point with band energies (24 atoms, 72 k-points, bands at 4 k-points): 15 s on 4 vCPUs (AMD EPYC).", "Our DFT code, r²SCAN DFPT Γ-point phonons, permittivity and Born charges with their ground state (24 atoms, 72 k-points, further k-points of its own for the field's response): 79 s on 16 vCPUs (AMD EPYC).", "pydefect, finite-size charge corrections, 16 runs: 1 to 4 s each on 4 vCPUs, summing to 39 s.", "Its runs, timed or not, include those on the perfect crystal, and the semilocal search for the defect's structures."]}}